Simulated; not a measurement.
{"formula": "Na3Ce2ThTe6", "space_group": "C2/m", "property": "relaxed structure and formation energy", "method": {"name": "r²SCAN+rVV10", "program": "our DFT code", "known_error": "On compounds with a large volume per atom in our tests, it missed measured formation enthalpies by 0.06 eV per atom and volumes by 1.7% on average. Its competing phases and elements may have used any of our builds. Put on one zero, their energies agreed within 0.13 meV per atom in nine of ten, but about one magnetic run in fifty ended in another state."}, "notes": ["A learned potential took the relaxation's first steps, and DFT finished it. No distortion of lower symmetry was looked for, except any that an order of spins or orbitals brings, so the crystal may be unstable against one.", "The values with spin–orbit coupling rest on a further run, with no atom moved and the spins started along c. All the others leave it out. In our tests on ThN and ThTe, the coupling raised the formation energy by 0.01 eV per atom in our DFT code, but by 0.06 and 0.03 in VASP.", "The hull is built from a list of measured and predicted phases of these elements, in the same method. Most of those were relaxed by a learned potential and then loosely by DFT, which in a few left the potential's cell as it was.", "In our tests the cohesive energies of Th to Cm missed by up to 1 eV per atom.", "The states at the Fermi level are averaged over about 0.1 eV.", "A label such as Na1 counts that element's sites, in the structure's order.", "The formation energy is relative to bcc Na, fcc Ce, fcc Th and trigonal Te.", "Our list of phases has no other structure of this formula, so none was compared.", "r²SCAN leaves the 4f electron of trivalent Ce at the Fermi level, which can make an insulator a metal. A partly filled 4f shell has several states in r²SCAN, and a calculation can end in one that is up to 0.1 eV per atom above the lowest.", "Thorium has no stable isotope, so this crystal is radioactive.", "r²SCAN+rVV10 can give a metal moments that are too large, or that the real one lacks, and can choose the wrong order.", "The moment on Ce is the spin alone, without the orbital moment, which opposes the spin and is usually larger."], "caution": "Some of these results are doubtful; see the notes after them.", "structure": {"cell": {"a": 7.846, "b": 13.581, "c": 7.896, "beta": 109.36}, "sites": [["Na", "2a", 0, 0, 0], ["Na", "4g", 0, 0.3315, 0], ["Ce", "4h", 0, 0.1665, 0.5], ["Th", "2d", 0, 0.5, 0.5], ["Te", "4i", 0.2553, 0, 0.7463], ["Te", "8j", 0.2457, 0.3364, 0.7466]], "relaxed_in": "r²SCAN+rVV10", "before_relaxation": {"source": "a calculated one from the Alexandria database", "space_group": "C2/m", "cell": {"a": 7.848, "b": 13.591, "c": 8.026, "beta": 109.05}, "sites": [["Na", "2a", 0, 0, 0], ["Na", "4g", 0, 0.3325, 0], ["Ce", "4h", 0, 0.1666, 0.5], ["Th", "2d", 0, 0.5, 0.5], ["Te", "4i", 0.2521, 0, 0.7416], ["Te", "8j", 0.245, 0.3357, 0.7422]]}}, "values": {"formation_energy_eV_per_atom": -1.476, "energy_above_hull_meV_per_atom": 15, "cohesive_energy_eV_per_atom": 4.27, "band_gap_eV": 0.0, "states_at_fermi_level_per_eV_per_atom": 0.72, "unenhanced_sommerfeld_coefficient_mJ_per_K2_per_mol_of_atoms": 1.69, "density_g_per_cm3": 5.63, "volume_Å3_per_atom": 33.08, "magnetic_order": "ferromagnetic", "kind_of_order_is_decided_in_this_method": false, "net_moment_μB_per_formula_unit": 2.7, "formation_energy_with_spin_orbit_eV_per_atom": -1.479, "band_gap_with_spin_orbit_eV": 0.0, "states_at_fermi_level_with_spin_orbit_per_eV_per_atom": 0.72, "dimensions_of_bonding": 3, "is_polar": false, "nearest_neighbours_Å": {"Th–Te": 3.15, "Ce–Te": 3.21, "Na–Te": 3.21}, "neighbours": {"Na1": "6 Te (4 at 3.21 and 2 at 3.27 Å) [NaTe₆ octahedron]", "Na2": "6 Te (2 at 3.21, 2 at 3.22 and 2 at 3.25 Å) [NaTe₆ octahedron]", "Ce": "6 Te (2 at 3.21 and 4 at 3.22 Å) [CeTe₆ octahedron]", "Th": "6 Te (2 at 3.15 and 4 at 3.16 Å) [ThTe₆ octahedron]", "Te1": "1 Th at 3.15 Å, 2 Ce at 3.21 Å and 3 Na (2 at 3.22 and 1 at 3.27 Å)", "Te2": "1 Th at 3.16 Å, 3 Na (2 at 3.21 and 1 at 3.25 Å) and 2 Ce at 3.22 Å"}, "lowest_mixture_of_other_formulas": [{"formula": "NaCeTe2", "space_group": "Fd-3m", "share_of_atoms": 0.667, "formation_energy_eV_per_atom": -1.569, "structure_is_by_analogy": true}, {"formula": "Na2ThTe3", "space_group": "C2/m", "share_of_atoms": 0.25, "formation_energy_eV_per_atom": -1.354, "structure_is_from": "Alexandria"}, {"formula": "ThTe", "space_group": "Pm-3m", "share_of_atoms": 0.083, "formation_energy_eV_per_atom": -1.277, "structure_is_from": "the Materials Project"}], "energy_above_that_mixture_meV_per_atom": 15}, "notes_on_the_results": {"notes": ["Through its 6 Te, each Na shares edges with 6 Na, 4 Ce and 2 Th, and corners with 4 Ce and 2 Th. Through its 6 Te, Ce shares edges with 6 Na, 3 Ce and 3 Th, and corners with 6 Na. Through its 6 Te, Th shares edges with 6 Na and 6 Ce, and corners with 6 Na.", "The magnetic order is undecided, since the states that were compared may fill their orbitals differently.", "Its Fermi level lies about 0.4 eV above a gap of about 0.3 eV, with 1 electron between them for every 12 atoms."]}, "run_times": {"relaxation_and_ground_state": ["The learned potential PET-MAD, first guess at the structure, which DFT may not use (12 atoms): 9 s on 4 vCPUs (Intel Xeon).", "Our DFT code, r²SCAN+rVV10 single point (12 atoms, 3×3×3 k-mesh, spin-polarised): 4.1 min on 4 vCPUs (Intel Xeon).", "Our DFT code, r²SCAN+rVV10 single point, 15 runs (spin-polarised): from 41 s (12 atoms, 5×5×5 k-mesh, light settings) to 15 min (24 atoms, 75 k-points, light settings) on 16 vCPUs, summing to 77 min.", "Our DFT code, r²SCAN+rVV10 single point, 2 runs (24 atoms, spin-polarised): 15 min (126 k-points) and 67 min (147 k-points) on 32 vCPUs (Intel Xeon).", "Our DFT code, r²SCAN+rVV10 relaxation (12 atoms, 96 k-points, spin-polarised, 6 steps): 3.1 min on 16 vCPUs (AMD EPYC).", "Our DFT code, r²SCAN+rVV10 single point, 6 runs: from 9 s (12 atoms, 5×5×5 k-mesh, light settings) to 5.5 min (24 atoms, 90 k-points, spin-polarised, light settings) on 16 vCPUs (Intel Xeon), summing to 18 min.", "Our DFT code, r²SCAN+rVV10 single point with band energies, 2 runs (12 atoms, 252 k-points, spin-polarised): 5.4 min (bands at 189 k-points) and 8.7 min (bands at 28 k-points) on 16 vCPUs (Intel Xeon).", "Our DFT code, r²SCAN+rVV10 single point with density of states (12 atoms, 60 k-points, 480-point k-mesh for the density of states, spin-polarised): 4.7 min on 16 vCPUs (Intel Xeon).", "Our DFT code, r²SCAN+rVV10+SOC single point with density of states (12 atoms, 60 k-points, 480-point k-mesh for the density of states): 5.3 min on 16 vCPUs (AMD EPYC).", "Together these used 77 vCPU-hours."]}}